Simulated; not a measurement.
{"formula": "Co(VO)2(PO4)2·4H2O", "space_group": "P-1", "property": "relaxed structure and formation energy", "method": {"name": "r²SCAN+U (U = 2.3 eV on Co and 1 eV on V)", "program": "dft", "known_error": "On oxides and halides with a U in our tests, it missed measured formation enthalpies by 0.03 eV per atom and volumes by 1% on average. Its competing phases and elements may have used one too. Put on one zero, their energies agreed within 0.13 meV per atom in nine of ten, but about one magnetic run in fifty ended in another state."}, "notes": ["The hull is built from a list of measured and predicted phases of these elements, in the same method. Most of those were relaxed by a learned potential and then loosely by DFT, which in a few left the potential's cell as it was.", "The energies of the metals with a U, and of O₂, F₂ and Cl₂, each have a shift that is fitted to measured formation enthalpies.", "The formation energy leaves out zero-point energy, which matters with so much hydrogen.", "A label such as H1 counts that element's sites, in the structure's order.", "The crystal's structure is within 0.1 Å of space group I4/m.", "Our list of phases has no other structure of this formula, so none was compared.", "Its gap is called direct or indirect in the zone of the magnetic cell, which is twice as large as the crystal's primitive cell and folds its bands.", "In our tests on oxides, the gap in r²SCAN with a U missed measured ones by 0.5 eV on average, and was about as often too wide as too narrow.", "r²SCAN+U can choose the wrong magnetic order, or give one to a crystal that really has none.", "With a U, an order of the d orbitals can distort a crystal far more than it really does."], "caution": "Some of these results are doubtful; see the notes after them.", "values": {"formation_energy_eV_per_atom": -1.818, "energy_above_hull_meV_per_atom": 0, "band_gap_eV": 2.4, "gap_is_direct": true, "least_direct_gap_eV": 2.4, "density_g_per_cm3": 2.89, "volume_Å3_per_atom": 9.67, "magnetic_order": "antiferromagnetic", "kind_of_order_is_decided_in_this_method": false, "net_moment_μB_per_formula_unit": 0.0, "dimensions_of_bonding": 3, "is_polar": false, "nearest_neighbours_Å": {"H–O": 0.98, "P–O": 1.54, "V–O": 1.6, "Co–O": 2.06}, "neighbours": {"Co": "6 O (4 at 2.06 and 2 at 2.10 Å) [CoO₆ octahedron]", "V": "5 O (1 at 1.60 and 4 at 1.98 Å) [VO₅ square pyramid]", "H1, H2, H3 and H4": "1 O at 0.98 Å, facing 1 O at 1.78 to 1.81 Å (O–H···O 164 to 169°)", "P": "4 O at 1.54 Å", "O1, O5, O6 and O7": "1 P at 1.54 Å and 1 V at 1.98 Å (P–O–V 126°)", "O2": "1 V at 1.60 Å and 1 Co at 2.10 Å (V–O–Co 179°)", "O3 and O4": "2 H at 0.98 Å (109° apart) and 1 Co at 2.06 Å"}, "shortest_distances_of_other_pairs_Å": {"Co–V": 3.7}, "lowest_mixture_of_other_formulas": [{"formula": "VO(HPO4)·2H2O", "space_group": "P2_1/c", "share_of_atoms": 0.415, "formation_energy_eV_per_atom": -1.758, "structure_is_from": "the Materials Project"}, {"formula": "Co3(PO4)2·8H2O", "space_group": "C2/m", "share_of_atoms": 0.274, "formation_energy_eV_per_atom": -1.44, "structure_is_from": "the Materials Project"}, {"formula": "Co(VO)2(PO4)2", "space_group": "P2_1/c", "share_of_atoms": 0.222, "formation_energy_eV_per_atom": -2.382, "structure_is_from": "the Materials Project"}, {"formula": "VO(OH)2", "space_group": "C2/c", "share_of_atoms": 0.089, "formation_energy_eV_per_atom": -1.784, "structure_is_from": "the Materials Project"}], "energy_above_that_mixture_meV_per_atom": -6}, "measured": ["Measured at an unlisted temperature, in space group I4/m: a = 6.257 Å and c = 13.400 Å (Meng et al., Acta Crystallographica C, 2009; COD 2017265). The relaxed volume is 0.5% smaller. The relaxed crystal is less symmetric than the measured one: its cell's shape differs by strains of up to 0.6%, and its atoms are displaced by up to 0.17 Å.", "Measured on V2CoP2H8O14 (I4/m): volume 9.71 Å³/atom (293 K, diffraction).", "Measured on V2CoP2H8O14 (I4/m): volume 10.03 Å³/atom (296 K, diffraction)."], "structure": {"cell": {"a": 6.252, "b": 6.252, "c": 7.977, "alpha": 112.9, "beta": 112.57, "gamma": 90.01}, "sites": [["Co", "1a", 0, 0, 0], ["V", "2i", 0.2756, 0.2764, 0.5533], ["H", "2i", 0.1179, 0.3042, 0.885], ["H", "2i", 0.2428, 0.4178, 0.1232], ["H", "2i", 0.2983, 0.7601, 0.8815], ["H", "2i", 0.4193, 0.8827, 0.1199], ["P", "2i", 0.2501, 0.7498, 0.5001], ["O", "2i", 0.0137, 0.2968, 0.6372], ["O", "2i", 0.1581, 0.1575, 0.3138], ["O", "2i", 0.1917, 0.2702, 0.002], ["O", "2i", 0.2698, 0.8097, 0.0023], ["O", "2i", 0.2952, 0.6211, 0.6372], ["O", "2i", 0.3387, 0.0147, 0.6367], ["O", "2i", 0.3806, 0.6598, 0.3637]], "relaxed_in": "r²SCAN+U (U = 2.3 eV on Co and 1 eV on V)", "before_relaxation": {"source": "a measured one from the Crystallography Open Database", "space_group": "I4/m", "cell": {"a": 6.257, "c": 13.4}, "sites": [["Co", "2a", 0, 0, 0], ["V", "4e", 0, 0, 0.2774], ["H", "16i", 0.155, 0.324, 0.4497], ["P", "4d", 0, 0.5, 0.25], ["O", "4e", 0, 0, 0.1581], ["O", "8h", 0.1814, 0.7283, 0], ["O", "16i", 0.0189, 0.303, 0.3181]]}}, "notes_on_the_results": {"notes": ["DFT reaches this structure both by itself and after a learned potential has taken the relaxation's first steps. No distortion of lower symmetry was looked for, except any that an order of spins or orbitals brings, so the crystal may be unstable against one.", "The crystal's relaxation began in space group I4/m with 27 atoms in the primitive cell, and didn't keep that symmetry.", "Through its 6 O, Co shares corners with 2 V. Through its 5 O, V shares corners with 1 Co and 4 P. Through its 4 O, P shares corners with 4 V.", "The formation energy is relative to Co's fitted energy, V's fitted energy, H₂ molecules, black P (measured enthalpies usually start from red P or else from white P, which lies higher) and O₂'s fitted energy.", "The magnetic order is undecided, since the lowest states are too close to rank with confidence.", "The gap depends on the order: in r²SCAN+U and on the same k-points, another state, with a net moment of 5.0 μB per formula unit, has a gap that is 0.21 eV narrower.", "Occupations of the d shells' natural orbitals, out of 1 for each spin, with U = 2.3 eV on Co and 1 eV on V: Co, majority 1.00 × 2, 0.99 × 2, 0.98 and minority 0.99 × 2, 0.13, 0.09, 0.03; V, majority 0.99, 0.37, 0.28 × 2, 0.24 and minority 0.29, 0.23, 0.22 × 2, 0.09.", "The electrons with a U may settle in several states, and this is the lowest that a search found in this cell. The orbitals with a U have less symmetry than the starting structure, and the atoms were free to follow."]}, "run_times": {"relaxation_and_ground_state": ["The learned potential PET-OMat, first guess at the structure, which DFT may not use (27 atoms): 15 s on 4 vCPUs (Intel Xeon).", "r²SCAN+U single point, 4 runs (27 atoms): from 15 s (36 k-points, light settings) to 43 s (32 k-points, spin-polarised) on 4 vCPUs (AMD EPYC), summing to 1.9 min.", "r²SCAN+U single point, 32 runs (spin-polarised): from 10 s (27 atoms, 36 k-points, light settings) to 44 s (108 atoms, 16 k-points, light settings) on 16 vCPUs (AMD EPYC), summing to 8.9 min.", "r²SCAN+U search for the lowest filling of the orbitals, 4 runs (27 atoms, spin-polarised, light settings): from 3.8 min (16 k-points) to 5.0 min (12 k-points) on 4 vCPUs (AMD EPYC), summing to 18 min.", "r²SCAN+U search for the lowest filling of the orbitals (54 atoms, 8 k-points, spin-polarised, light settings): 19 s on 16 vCPUs (AMD EPYC).", "r²SCAN+U relaxation, 9 runs (spin-polarised): from 13 s (27 atoms, 36 k-points, 2 steps) to 2.7 min (108 atoms, 60 k-points, 2 steps) on 16 vCPUs (AMD EPYC), summing to 8.2 min.", "r²SCAN+U single point (27 atoms, 32 k-points, spin-polarised): 34 s on 4 vCPUs (AMD EPYC).", "r²SCAN+U single point with band energies, 2 runs (54 atoms, 120 k-points, spin-polarised): 77 s (bands at 7 k-points) and 1.9 min (bands at 108 k-points) on 16 vCPUs (AMD EPYC).", "Together these used 6.9 vCPU-hours."]}}